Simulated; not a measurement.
{"title": "Cl₂ breaking its Cl–Cl bond, on bare Ge(100), with buckled dimers (p(2×2))", "sort": "an etchant's dissociation", "process": "chemical etching, by neutral molecules or atoms in a vacuum, with no ions, light or solvent", "equation": "the surface + Cl₂(g) → 2 Cl (each on 1 Ge)", "notation": "A star marks an atom that is bound to the rest of the solid, a dot a dangling bond, and (g) one molecule or atom in the gas.", "surface": "bare Ge(100), with buckled dimers (p(2×2)).", "molecules": ["Cl₂, chlorine"], "series": [{"series": "A molecule breaks one of its bonds on a bare surface (the surface: bare Ge(100), with buckled dimers (p(2×2)))", "what_changes": "the etchant", "here": "Cl₂"}, {"series": "A molecule breaks one of its bonds on a bare surface (the etchant: Cl₂)", "what_changes": "the surface and its site", "here": "bare Ge(100), with buckled dimers (p(2×2))"}], "method": {"slab": "The slab was cut from the bulk crystal, with 7 atomic layers and an H-capped back. The lowest 2 layers and their H are held. For this record DFT relaxed all but the 32 held atoms of the slab's 72 (Ge₅₆H₁₆), in a periodic cell of 11.31 by 11.31 Å at 90° (1.28 nm²) that is 27.5 Å high.", "dft": "Plane-wave PAW DFT, with a cutoff of 510 eV (around which the plane waves fade out), a 2×2 mesh of k-points shifted from Γ by 0.5 and 0.5 of a step, Gaussian smearing of 0.01 eV and a dipole correction. Each gas is one molecule in a box, at the same cutoff. Structures were converged on r²SCAN+rVV10's own forces, to 0.03 eV/Å unless a doubt says otherwise, by our optimiser, in which a learned potential only chooses the next point. Each energy is then a single point with a search for lower electronic states, magnetic ones included. The values in HSE06-D3(BJ), rev-vdW-DF2 and RPBE are such single points on r²SCAN+rVV10's structures, and not those methods' own minima or saddles. RPBE has no dispersion term, so can put a state that dispersion binds, as it does a large adsorbed molecule, far too high.", "search": "Paths were searched with the potential PET-MAD (PET-MAD-S 1.6, learned from r²SCAN without spin), with D3(BJ) added. From 8 choices of reacting atoms it relaxed 80 poses with the bonds half made, tried to climb from 16 of them to saddles, and drove the bonds from 10 other starts, and found 10 paths, repeats included. The choices were of these sorts: with only Cl drawn to Ge; with Cl drawn to Ge and Cl to Ge. One of the lowest paths was then tried in DFT. A lower path, or another reaction altogether, may exist. Any barrier between the gas and the path's start wasn't searched for in DFT. Beside those counts, a second search from 40 new starts, with another learned potential, offered DFT no further path. The lowest product was sought from poses of the whole gas, and then by 375 relaxations in another learned potential, with the fragments set down at random sites or as in like cases' products. DFT relaxed 4 of the forms that those searches gave. The times that are listed leave out those searches' runs on the potentials.", "zero_point_terms": "They are harmonic, from the vibrations of 7 atoms at and around the reacting bonds, with all the others held.", "warnings": "The optimiser's points go through the program's interface for dynamics, which can warn of a trajectory's energy whenever the search jumps to an unrelated structure. A real change of electronic state at a given structure shows against its single point, and is then listed as a doubt."}, "known_errors": ["This sort of step hasn't been checked against measurements. Where 17 saddles from the same search were set against experiments, mostly for small molecules on silicon and metals, r²SCAN+rVV10's energy from the gas was off by 0.38 eV on average (70% of their mean size), and too low in 16.", "In a random 44 steps with a whole barrier, a harder search from another seed moved that by a mean 0.04 eV (3%), and lowered no highest saddle by over 0.05 eV, but in two it found only a barrier 0.3 or 0.5 eV (5 or 48%) higher. Of eight with a partial or stray path, it lowered one by 1.05 eV (75% of those barriers' mean). Of 11 with no barrier, it gave a saddle in one. ", "Energies are electronic ones, extrapolated to no smearing, with no zero-point, thermal or entropy terms and no spin–orbit coupling. They hold for this slab and coverage, and the slab's size wasn't varied for this case."], "doubts": ["The p(2×2) buckling stands in for the real face's closely related c(4×2)."], "reacting_bonds": {"mechanism_searched": "One Cl–Cl bond parts. The halves were drawn towards open atoms of the surface, but are free to end anywhere, or to part further.", "site_and_mechanism": "with only Cl drawn to Ge", "bonds_to_break": ["Cl73–Cl74"], "pairs_that_the_search_drew_together": ["Ge49–Cl73"]}, "outcome": "No barrier was found along this path. DFT followed it downhill to the reacted state. It starts 0.21 eV below the reactants apart, with the gas's nearest atom 3.9 Å from one of the surface's. The lowest product found is another form of 2 Cl (each on 1 Ge).", "values": [{"quantity": "barrier from the path's start to its end", "definition": "No saddle was found, in r²SCAN+rVV10. The other methods didn't test that.", "eV": {"r²SCAN+rVV10": 0.0}}, {"quantity": "reaction energy", "definition": "The energy of the path's end less that of the reactants apart. It's negative where the step releases energy. The product is the minimum in which this path ends, and may not be the lowest.", "eV": {"r²SCAN+rVV10": -4.35, "HSE06-D3(BJ)": -4.29, "rev-vdW-DF2": -3.88, "RPBE": -3.48}, "agreement": "The slab's 3 methods with dispersion agree on the sign, and span 0.47 eV, or 11% of r²SCAN+rVV10's value. RPBE, without dispersion, has the same sign as r²SCAN+rVV10.", "zero_point_term_to_add_eV": {"r²SCAN+rVV10": 0.04}}, {"quantity": "reaction energy to the lowest product found", "definition": "The energy of the same bond's splitting, to the lowest product of a separate search over sites and conformers, which a learned potential proposed and DFT relaxed. No path to that product was calculated. This case's series take this value. In it Cl73 is bonded to Ge50; Cl74 is bonded to Ge53.", "eV": {"r²SCAN+rVV10": -4.55, "HSE06-D3(BJ)": -4.51, "rev-vdW-DF2": -4.05, "RPBE": -3.66}, "agreement": "The slab's 3 methods with dispersion agree on the sign, and span 0.50 eV, or 11% of r²SCAN+rVV10's value. RPBE, without dispersion, has the same sign as r²SCAN+rVV10."}], "states": {"about": "All of these are r²SCAN+rVV10's, unless a key names another method. An atom's number is its place in the cell, and a bonded neighbour is any atom within about 1.3 times the sum of the covalent radii, which at a saddle can be a mere contact. Energies count from the surface before the step, with any arriving gas far away. Bader's charges are left out where their basins were doubtful, and on a slab with covalent bonds between like atoms, where their signs can mislead. Löwdin's are on another scale, and are too positive by the electrons that their orbitals miss, as their mean shows. A slab's gap and edges are those of the whole thin slab at its k-points, surface states and underside included, so they aren't the material's own. Those points omit Γ, so they can overstate even the slab's gap, and serve only to compare states. Where a molecule has no bound empty level, its LUMO is a state of its box. The dipole is the whole cell's, and is positive where its positive end is on top.", "in_order": [{"state": "the surface before the step", "is": "a minimum", "bonded_neighbours_Å": {"Ge49": "Ge42 2.44, Ge41 2.44, Ge52 2.53"}, "loewdin_charges_e": {"Ge49": 0.2, "mean of all atoms": 0.03}, "gap_eV": {"r²SCAN+rVV10": 0.42, "HSE06-D3(BJ)": 0.76}, "band_edges_from_the_vacuum_eV": {"r²SCAN+rVV10": {"highest_filled": -5.0, "lowest_empty": -4.58}, "HSE06-D3(BJ)": {"highest_filled": -5.1, "lowest_empty": -4.34}}, "dipole_e_Å": -0.15}, {"state": "the arriving gas", "is": "a molecule of Cl₂", "lengths_Å": {"Cl73–Cl74": 1.99}, "bonded_neighbours_Å": {"Cl73": "Cl74 1.99", "Cl74": "Cl73 1.99"}, "loewdin_charges_e": {"Cl73": 0.05, "Cl74": 0.05, "mean of all atoms": 0.05}, "homo_lumo_gap_eV": {"r²SCAN+rVV10": 3.47, "HSE06-D3(BJ)": 4.75}}, {"state": "the path's start", "is": "no minimum, but the point from which DFT's free relaxation began, as the potential's search placed it", "energy_eV": -0.21, "lengths_Å": {"Cl73–Cl74": 2.02, "Ge49–Cl73": 4.11}}, {"state": "the path's end", "is": "a minimum", "energy_eV": -4.35, "lengths_Å": {"Cl73–Cl74": 4.14, "Ge49–Cl73": 4.6}, "bonded_neighbours_Å": {"Ge49": "Cl74 2.20, Ge42 2.46, Ge41 2.47, Ge52 2.59", "Cl73": "Ge50 2.18", "Cl74": "Ge49 2.20"}, "loewdin_charges_e": {"Ge49": 0.29, "Cl73": -0.24, "Cl74": -0.27, "mean of all atoms": 0.03}, "gap_eV": {"r²SCAN+rVV10": 0.51, "HSE06-D3(BJ)": 0.85}, "dipole_e_Å": -0.55, "other_bonds_since_the_reactants": "Ge49–Cl74 and Ge50–Cl73 formed"}]}, "structures": {"about": "Positions in Å of the reacting groups and the atoms that hold them, with the vacuum along +z. The minima and saddles are r²SCAN+rVV10's. The slab is periodic in its plane, so two bonded atoms may be printed a cell apart.", "the path's start": "Ge41 4.20 4.08 14.07; Ge42 7.20 7.07 14.06; Ge49 6.34 4.94 14.87; Ge50 8.91 7.99 15.69; Ge52 8.04 3.25 15.69; Cl73 7.50 5.98 18.66; Cl74 6.71 4.65 19.95", "the path's end": "Ge41 4.28 4.12 14.06; Ge42 7.08 7.00 14.01; Ge49 6.23 5.05 15.25; Ge50 9.03 7.98 15.13; Ge52 8.06 3.28 15.74; Cl73 8.75 8.33 17.27; Cl74 5.49 5.78 17.19"}, "run_times": ["search for the step's paths with the learned potential PET-MAD and D3(BJ) (74 atoms): 593 s on 16 vCPUs (AMD EPYC).", "starts for a second search with the learned potential PET-MAD and D3(BJ) (74 atoms): 166 s on 8 vCPUs (AMD EPYC).", "searches for saddles and their ends with a learned potential, and not DFT (74 atoms): 50 s on one shared H100.", "r²SCAN+rVV10 relaxation, with the learned potential PET-MAD choosing the steps, 5 runs (72 to 74 atoms): 45 to 337 s each on 16 vCPUs (AMD EPYC, AMD EPYC 9755, Intel Xeon 6975P-C).", "r²SCAN+rVV10 single point, with a search for lower electronic states, 7 runs (72 to 74 atoms): 130 to 316 s each on 16 vCPUs (AMD EPYC, AMD EPYC 9755, Intel Xeon 6975P-C).", "r²SCAN+rVV10 relaxation of a molecule in the DFT code, with the learned potential PET-MAD choosing the steps (2 atoms): 10 s on 8 vCPUs (AMD EPYC).", "r²SCAN+rVV10 single point of a molecule in the DFT code, with a search for lower electronic states (2 atoms): 13 s on 8 vCPUs (AMD EPYC).", "r²SCAN+rVV10 search for saddles and their ends in the DFT code, with the learned potential PET-MAD choosing the steps (74 atoms): 228 s on 16 vCPUs (AMD EPYC).", "rev-vdW-DF2 single point, with a search for lower electronic states, 3 runs (72 to 74 atoms): 94 to 180 s each on 16 vCPUs (AMD EPYC, Intel Xeon 6975P-C).", "RPBE single point, with a search for lower electronic states, 3 runs (72 to 74 atoms): 83 to 142 s each on 16 vCPUs (AMD EPYC, Intel Xeon 6975P-C).", "HSE06-D3(BJ) single point, with a search for lower electronic states (74 atoms): 20 s on one H100.", "rev-vdW-DF2 single point of a molecule in the DFT code, with a search for lower electronic states (2 atoms): 9 s on 8 vCPUs (AMD EPYC).", "RPBE single point of a molecule in the DFT code, with a search for lower electronic states (2 atoms): 5 s on 8 vCPUs (AMD EPYC).", "HSE06-D3(BJ) single point of a molecule in the DFT code, with a search for lower electronic states (2 atoms): 9 s on 8 vCPUs (AMD EPYC).", "HSE06-D3(BJ) single point, with a search for lower electronic states, 2 runs (72 to 74 atoms): 21 to 25 s each on one H200.", "r²SCAN+rVV10 force constants by finite differences in the DFT code, 2 runs (72 to 74 atoms): 813 to 933 s each on 16 vCPUs (AMD EPYC 9755).", "r²SCAN+rVV10 force constants by finite differences in the DFT code (2 atoms): 23 s on 8 vCPUs (AMD EPYC)."]}